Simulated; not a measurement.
{"material": "Sn on Cd₂SeTe(110)", "family": "semiconductors under one contact", "design": {"semiconductor": "Cd2SeTe", "face": "(110)", "contact": "Sn"}, "name": "Sn on Cd₂SeTe(110)", "semiconductor": "Cd2SeTe", "semiconductor_face": "(110)", "contact": "Sn", "contact_structure": "white tin", "contact_space_group": "I4_1/amd", "spin": "none, so any magnetic order is left out", "terminating_element": null, "segregated_element": null, "method": "Periodic cells of alternating semiconductor and contact, each with two interfaces and its own orientation of the contact, which takes the strain. The learned potential PET-MAD chose each cell's endings and arrangement. Our DFT code then relaxed all but the semiconductor's middle in r²SCAN (PAW, 480 eV). A barrier joins r²SCAN's Fermi level to the bulk's HSE06 band edges through the electrostatic potential in that middle, with spin–orbit coupling in the valence edge. It and the interface energy are means of the cell's two interfaces. The interface energy is against the bulk semiconductor and the strained contact, whose strain energy is the learned potential's, at the chemical potentials given, which are in the middle of any range that is left free, and against the pure element for any added atoms. That with no reservoir has each cell at the potentials that favour it least, of those that the two crystals allow with the difference between the two mixed elements held as given. A relaxation has settled once its forces are under 0.12 eV/Å and the next step promises under 0.03 eV, or once they are under 0.35 eV/Å and two steps have gained under 0.03 eV.", "check_against_measurements": {"summary": "The calculated electron barriers were compared with 84 published values, for cleanly laid metals and a few silicides on 16 semiconductors, and their difference between two semiconductors under one contact was 0.42 eV off (root mean square), or 0.38 eV without two partly finished cases. Diamond, SiC, GaN and ZnO were then set aside, as their barriers had been 0.6 to 1.2 eV off in separate checks of changing the contact, and on the other eleven it was 0.30 eV off, against 0.58 eV for predicting none, with barriers that were 0.16 eV too low on average, and nearly 0.4 eV on ZnS, ZnTe and CdTe. The difference between two contacts on one III–V crystal was worse than predicting none, and so was that between two nitrides or other such compounds on Si or Ge. On Ge, counting a later comparison, six of the seven contacts that were calculated under 0.35 eV measure 0.49 to 0.60. The ordered alloys, InAs, GaSb, AlSb, AlP, BP, BAs, BeTe, CdSe, the polar faces of CdS, compound contacts on any of these but Si and Ge, hole barriers, interface energies and the effect of changing the face are unchecked.", "properties": {"electron barrier": {"bar": "missed, with an error in a change of 0.42 eV, against a bar of 0.40 and 1.50 for predicting no change, once two partly finished cases are counted", "least_change_taken_as_resolved": "0.45 eV"}}, "failed": {"a barrier's change between two contacts on one III–V crystal": "an error in a change of 0.22 eV, against a bar of 0.40 and 0.17 for predicting no change", "a barrier's change between two nitrides or other such compounds on Si or Ge": "an error in a change of 0.36 eV, against a bar of 0.40 and 0.26 for predicting no change"}}, "notes": ["every interface is clean and at 0 K; the search lets the outer 3 to 4 Å of each crystal mix, which for a reactive metal can take up most or all of the contact, as that may be only 11 Å thick", "the search is short and can miss the lowest arrangement, and the barriers have no image lowering or band bending", "the k-mesh is shifted to leave out the zone's centre, so states at a band's very edge aren't sampled; a negative barrier means that the Fermi level lies in the band, and its size is rough", "VASP supplied the band edges' small steps from the k-mesh to the true extrema, and the spin–orbit shift", "the two mixed elements' chemical potentials differ as the energies of formation of CdSe and CdTe do, or as nearly as the contact allows", "Cd₂SeTe is an ordered crystal, which stands for the alloy with equal parts", "a parent compound's calculated gap is 0.2 to 0.4 eV too narrow, so this crystal's is probably narrower than the real alloy's"], "caution": "Some of these results are doubtful; see the notes after them.", "electron_barrier_eV": 0.1, "hole_barrier_eV": 1.0, "hse06_band_gap_eV": 1.1, "interface_energy_J_per_m2": 0.4, "interface_energy_with_no_reservoir_J_per_m2": 0.4, "values_are": "means over the cells", "cells_without_a_result": 0, "barrier_standard_error_eV": 0.07, "barrier_standard_error_is": "from the 0.14 eV by which such a contact's cells usually scatter", "chemical_potentials_against_the_elements_eV": {"Cd": -0.55, "Se": -0.95, "Te": -0.55, "Sn": 0.0}, "cells": [{"contact_face": "(100)", "contact_strains_percent": [5.9, -4.4], "area_angstrom2": 113.9, "formula": "Cd52Se24Sn60Te28", "electron_barrier_eV": 0.05, "hole_barrier_eV": 1.05, "interface_energy_J_per_m2": 0.28, "k_mesh": [4, 2, 1], "largest_force_eV_per_angstrom": 0.047, "relaxation_settled": true, "thickest_mixed_layer_angstrom": 0.0, "contact_atoms": 60, "contact_atoms_over_3.6_angstrom_from_the_semiconductors": 44, "structure_from_the_learned_potential": {"lattice_angstrom": [[-9.002, 0.0, 0.0], [-4.501, -12.648, 0.0], [-0.659, -1.265, 45.968]], "species": ["Sn", "Sn", "Sn", "Sn", "Sn", "Sn", "Sn", "Sn", "Sn", "Sn", "Sn", "Sn", "Sn", "Sn", "Sn", "Sn", "Sn", "Sn", "Sn", "Sn", "Sn", "Sn", "Sn", "Sn", "Te", "Te", "Cd", "Cd", "Cd", "Cd", "Te", "Te", "Cd", "Cd", "Se", "Se", "Se", "Se", "Cd", "Cd", "Te", "Te", "Te", "Te", "Cd", "Cd", "Cd", "Cd", "Se", "Cd", "Se", "Cd", "Se", "Cd", "Se", "Cd", "Cd", "Te", "Cd", "Te", "Cd", "Te", "Cd", "Te", "Se", "Cd", "Se", "Cd", "Se", "Cd", "Se", "Cd", "Cd", "Te", "Cd", "Te", "Cd", "Te", "Cd", "Te", "Se", "Cd", "Se", "Cd", "Se", "Cd", "Se", "Cd", "Cd", "Te", "Cd", "Te", "Cd", "Te", "Cd", "Te", "Se", "Cd", "Se", "Cd", "Se", "Cd", "Se", "Cd", "Cd", "Cd", "Cd", "Cd", "Te", "Te", "Te", "Te", "Cd", "Cd", "Se", "Se", "Se", "Se", "Cd", "Cd", "Cd", "Cd", "Te", "Te", "Cd", "Cd", "Te", "Te", "Sn", "Sn", "Sn", "Sn", "Sn", "Sn", "Sn", "Sn", "Sn", "Sn", "Sn", "Sn", "Sn", "Sn", "Sn", "Sn", "Sn", "Sn", "Sn", "Sn", "Sn", "Sn", "Sn", "Sn", "Sn", "Sn", "Sn", "Sn", "Sn", "Sn", "Sn", "Sn", "Sn", "Sn", "Sn", "Sn"], "cartesian_positions_angstrom": [[-7.25, -3.228, -20.206], [-7.032, -8.953, -20.027], [-2.751, -3.231, -20.205], [-0.94, -0.696, -20.876], [-5.44, -0.69, -20.88], [-11.532, -8.95, -20.027], [-5.044, -5.16, -20.059], [-7.627, -11.762, -19.943], [-3.125, -11.763, -19.939], [-9.541, -5.159, -20.059], [-4.781, -7.741, -18.722], [-9.282, -7.743, -18.724], [-8.576, -3.559, -17.481], [-4.076, -3.56, -17.481], [-6.97, -12.382, -17.252], [-11.47, -12.384, -17.251], [-6.342, -5.218, -16.656], [-1.841, -5.217, -16.655], [-9.202, -1.089, -16.17], [-4.699, -1.09, -16.17], [-6.888, -9.876, -15.869], [-11.39, -9.876, -15.869], [-9.156, -8.102, -15.856], [-4.655, -8.101, -15.856], [-6.698, -4.72, -13.709], [-2.198, -4.72, -13.707], [-8.942, -6.439, -13.488], [-4.442, -6.439, -13.488], [-9.113, -0.258, -13.485], [-4.612, -0.258, -13.485], [-6.858, -11.107, -13.298], [-11.358, -11.107, -13.298], [-6.751, -3.085, -11.361], [-2.25, -3.085, -11.361], [-9.005, -1.632, -11.214], [-4.504, -1.633, -11.214], [-8.992, -7.84, -11.195], [-4.492, -7.839, -11.195], [-6.741, -9.274, -11.152], [-11.242, -9.274, -11.152], [-6.753, -4.715, -9.053], [-2.252, -4.715, -9.053], [-11.242, -11.08, -8.994], [-6.741, -11.08, -8.994], [-8.991, -0.125, -8.972], [-4.49, -0.125, -8.972], [-9.002, -6.385, -8.935], [-4.501, -6.385, -8.934], [-9.004, -7.91, -6.747], [-11.253, -9.387, -6.737], [-4.503, -7.91, -6.747], [-6.752, -9.387, -6.737], [-4.502, -1.599, -6.743], [-6.752, -3.071, -6.756], [-9.002, -1.599, -6.743], [-2.251, -3.071, -6.756], [-9.002, -6.435, -4.5], [-11.252, -11.068, -4.5], [-4.501, -6.435, -4.5], [-6.751, -11.068, -4.5], [-4.501, -0.111, -4.5], [-6.751, -4.744, -4.5], [-9.002, -0.111, -4.5], [-2.25, -4.744, -4.5], [-9.002, -7.905, -2.25], [-11.252, -9.375, -2.25], [-4.501, -7.905, -2.25], [-6.751, -9.375, -2.25], [-4.501, -1.581, -2.25], [-6.751, -3.051, -2.25], [-9.002, -1.581, -2.25], [-2.25, -3.051, -2.25], [-9.002, -6.435, 0.0], [-11.252, -11.068, 0.0], [-4.501, -6.435, 0.0], [-6.751, -11.068, 0.0], [-4.501, -0.111, 0.0], [-6.751, -4.744, 0.0], [-9.002, -0.111, 0.0], [-2.25, -4.744, 0.0], [-9.002, -7.905, 2.25], [-11.252, -9.375, 2.25], [-4.501, -7.905, 2.25], [-6.751, -9.375, 2.25], [-4.501, -1.581, 2.25], [-6.751, -3.051, 2.25], [-9.002, -1.581, 2.25], [-2.25, -3.051, 2.25], [-9.002, -6.435, 4.5], [-11.252, -11.068, 4.5], [-4.501, -6.435, 4.5], [-6.751, -11.068, 4.5], [-4.501, -0.111, 4.5], [-6.751, -4.744, 4.5], [-9.002, -0.111, 4.5], [-2.25, -4.744, 4.5], [-9.002, -7.923, 6.741], [-11.252, -9.394, 6.756], [-4.501, -7.923, 6.741], [-6.751, -9.394, 6.756], [-4.5, -1.591, 6.74], [-6.75, -3.07, 6.75], [-9.001, -1.591, 6.74], [-2.249, -3.07, 6.75], [-4.496, -0.048, 8.918], [-8.997, -0.048, 8.918], [-8.993, -6.467, 8.984], [-4.492, -6.467, 8.984], [-2.242, -4.777, 8.997], [-6.743, -4.777, 8.997], [-6.747, -11.025, 9.054], [-11.248, -11.025, 9.054], [-2.242, -2.969, 11.152], [-6.742, -2.968, 11.151], [-8.994, -1.546, 11.143], [-4.493, -1.546, 11.143], [-8.996, -7.939, 11.25], [-4.495, -7.939, 11.25], [-6.744, -9.402, 11.378], [-11.245, -9.402, 11.379], [-9.036, -6.503, 13.487], [-4.535, -6.504, 13.487], [-6.778, -4.732, 13.36], [-2.279, -4.732, 13.36], [-4.476, -0.202, 13.46], [-8.977, -0.202, 13.46], [-6.734, -11.132, 13.629], [-11.234, -11.132, 13.63], [-4.54, -1.738, 15.888], [-9.041, -1.739, 15.887], [-9.089, -7.29, 16.205], [-4.588, -7.29, 16.205], [-6.782, -3.509, 15.96], [-2.281, -3.509, 15.96], [-6.599, -11.564, 16.609], [-11.1, -11.564, 16.61], [-8.827, -9.874, 17.326], [-4.326, -9.875, 17.325], [-2.361, -6.0, 17.43], [-6.861, -6.0, 17.429], [-8.428, -1.016, 18.633], [-3.927, -1.015, 18.634], [-5.577, -11.418, 19.72], [-8.086, -4.817, 19.866], [-3.587, -4.814, 19.868], [-10.076, -11.416, 19.723], [-1.673, -2.52, 19.989], [-5.637, -7.102, 20.161], [-10.138, -7.103, 20.158], [-7.792, -9.329, 20.159], [-6.175, -2.52, 19.987], [-3.29, -9.33, 20.158], [-4.752, -7.575, 23.261], [-2.67, -1.161, 22.412], [-11.508, -9.672, 23.192], [-6.933, -5.576, 22.539], [-9.204, -3.473, 22.902], [-9.335, -11.724, 22.556], [-9.254, -7.575, 23.26], [-7.17, -1.16, 22.41], [-7.005, -9.671, 23.192], [-2.431, -5.578, 22.533], [-4.7, -3.477, 22.91], [-4.835, -11.725, 22.553]]}, "structure_relaxed_in_r2scan": {"lattice_angstrom": [[-9.002, 0.0, 0.0], [-4.501, -12.648, 0.0], [-0.547, -0.92, 46.147]], "species": ["Sn", "Sn", "Sn", "Sn", "Sn", "Sn", "Sn", "Sn", "Sn", "Sn", "Sn", "Sn", "Sn", "Sn", "Sn", "Sn", "Sn", "Sn", "Sn", "Sn", "Sn", "Sn", "Sn", "Sn", "Te", "Te", "Cd", "Cd", "Cd", "Cd", "Te", "Te", "Cd", "Cd", "Se", "Se", "Se", "Se", "Cd", "Cd", "Te", "Te", "Te", "Te", "Cd", "Cd", "Cd", "Cd", "Se", "Cd", "Se", "Cd", "Se", "Cd", "Se", "Cd", "Cd", "Te", "Cd", "Te", "Cd", "Te", "Cd", "Te", "Se", "Cd", "Se", "Cd", "Se", "Cd", "Se", "Cd", "Cd", "Te", "Cd", "Te", "Cd", "Te", "Cd", "Te", "Se", "Cd", "Se", "Cd", "Se", "Cd", "Se", "Cd", "Cd", "Te", "Cd", "Te", "Cd", "Te", "Cd", "Te", "Se", "Cd", "Se", "Cd", "Se", "Cd", "Se", "Cd", "Cd", "Cd", "Cd", "Cd", "Te", "Te", "Te", "Te", "Cd", "Cd", "Se", "Se", "Se", "Se", "Cd", "Cd", "Cd", "Cd", "Te", "Te", "Cd", "Cd", "Te", "Te", "Sn", "Sn", "Sn", "Sn", "Sn", "Sn", "Sn", "Sn", "Sn", "Sn", "Sn", "Sn", "Sn", "Sn", "Sn", "Sn", "Sn", "Sn", "Sn", "Sn", "Sn", "Sn", "Sn", "Sn", "Sn", "Sn", "Sn", "Sn", "Sn", "Sn", "Sn", "Sn", "Sn", "Sn", "Sn", "Sn"], "cartesian_positions_angstrom": [[-7.218, -3.306, -20.053], [-6.958, -9.04, -20.045], [-2.717, -3.306, -20.053], [-0.969, -0.713, -20.886], [-5.47, -0.713, -20.886], [-11.459, -9.04, -20.045], [-4.961, -5.229, -20.18], [-7.663, -11.802, -19.93], [-3.162, -11.802, -19.93], [-9.462, -5.229, -20.18], [-4.709, -7.796, -18.777], [-9.21, -7.796, -18.778], [-8.561, -3.537, -17.378], [-4.06, -3.537, -17.378], [-7.026, -12.388, -17.227], [-11.527, -12.388, -17.227], [-6.345, -5.249, -16.639], [-1.844, -5.249, -16.638], [-9.264, -1.069, -16.119], [-4.763, -1.069, -16.119], [-6.874, -9.853, -15.891], [-11.374, -9.853, -15.891], [-9.134, -8.067, -15.88], [-4.634, -8.068, -15.88], [-6.68, -4.693, -13.674], [-2.179, -4.693, -13.674], [-8.928, -6.417, -13.497], [-4.427, -6.417, -13.497], [-9.151, -0.235, -13.455], [-4.65, -0.235, -13.455], [-6.891, -11.076, -13.305], [-11.392, -11.077, -13.305], [-6.75, -3.05, -11.336], [-2.249, -3.05, -11.335], [-9.004, -1.613, -11.187], [-4.503, -1.613, -11.187], [-8.992, -7.828, -11.203], [-4.491, -7.828, -11.203], [-6.74, -9.251, -11.172], [-11.241, -9.251, -11.172], [-6.76, -4.714, -9.044], [-2.259, -4.714, -9.044], [-11.24, -11.059, -8.996], [-6.74, -11.059, -8.996], [-8.991, -0.102, -8.963], [-4.49, -0.102, -8.963], [-9.01, -6.392, -8.947], [-4.509, -6.392, -8.947], [-9.002, -7.904, -6.739], [-11.252, -9.372, -6.745], [-4.501, -7.904, -6.739], [-6.751, -9.372, -6.745], [-4.498, -1.589, -6.734], [-6.749, -3.055, -6.764], [-8.999, -1.589, -6.734], [-2.248, -3.055, -6.764], [-9.002, -6.435, -4.5], [-11.252, -11.068, -4.5], [-4.501, -6.435, -4.5], [-6.751, -11.068, -4.5], [-4.501, -0.111, -4.5], [-6.751, -4.744, -4.5], [-9.002, -0.111, -4.5], [-2.25, -4.744, -4.5], [-9.002, -7.905, -2.25], [-11.252, -9.375, -2.25], [-4.501, -7.905, -2.25], [-6.751, -9.375, -2.25], [-4.501, -1.581, -2.25], [-6.751, -3.051, -2.25], [-9.002, -1.581, -2.25], [-2.25, -3.051, -2.25], [-9.002, -6.435, 0.0], [-11.252, -11.068, 0.0], [-4.501, -6.435, 0.0], [-6.751, -11.068, 0.0], [-4.501, -0.111, 0.0], [-6.751, -4.744, 0.0], [-9.002, -0.111, 0.0], [-2.25, -4.744, 0.0], [-9.002, -7.905, 2.25], [-11.252, -9.375, 2.25], [-4.501, -7.905, 2.25], [-6.751, -9.375, 2.25], [-4.501, -1.581, 2.25], [-6.751, -3.051, 2.25], [-9.002, -1.581, 2.25], [-2.25, -3.051, 2.25], [-9.002, -6.435, 4.5], [-11.252, -11.068, 4.5], [-4.501, -6.435, 4.5], [-6.751, -11.068, 4.5], [-4.501, -0.111, 4.5], [-6.751, -4.744, 4.5], [-9.002, -0.111, 4.5], [-2.25, -4.744, 4.5], [-9.005, -7.917, 6.732], [-11.255, -9.376, 6.75], [-4.504, -7.917, 6.732], [-6.754, -9.376, 6.75], [-4.505, -1.583, 6.728], [-6.755, -3.047, 6.74], [-9.006, -1.583, 6.728], [-2.255, -3.047, 6.74], [-4.514, -0.06, 8.922], [-9.014, -0.06, 8.922], [-9.007, -6.437, 8.96], [-4.506, -6.437, 8.96], [-2.256, -4.76, 8.97], [-6.757, -4.76, 8.97], [-6.765, -11.03, 9.03], [-11.265, -11.03, 9.03], [-2.268, -2.989, 11.159], [-6.768, -2.989, 11.159], [-9.02, -1.571, 11.121], [-4.519, -1.571, 11.121], [-9.024, -7.886, 11.223], [-4.523, -7.886, 11.223], [-6.771, -9.309, 11.272], [-11.272, -9.309, 11.272], [-9.1, -6.566, 13.553], [-4.599, -6.566, 13.553], [-6.847, -4.771, 13.337], [-2.346, -4.771, 13.337], [-4.506, -0.134, 13.371], [-9.006, -0.134, 13.371], [-6.766, -11.058, 13.518], [-11.267, -11.058, 13.518], [-4.673, -1.71, 15.78], [-9.174, -1.71, 15.78], [-9.13, -7.37, 16.245], [-4.629, -7.37, 16.245], [-6.895, -3.49, 15.898], [-2.394, -3.49, 15.898], [-6.578, -11.7, 16.399], [-11.079, -11.7, 16.399], [-8.822, -10.036, 17.193], [-4.321, -10.036, 17.193], [-2.386, -6.001, 17.282], [-6.886, -6.001, 17.282], [-9.036, -1.335, 18.644], [-4.535, -1.335, 18.644], [-5.418, -11.394, 19.666], [-7.523, -5.239, 19.967], [-3.023, -5.239, 19.967], [-9.919, -11.394, 19.666], [-2.287, -2.45, 19.992], [-5.226, -7.101, 20.492], [-9.727, -7.101, 20.491], [-7.622, -9.477, 20.094], [-6.788, -2.45, 19.992], [-3.121, -9.477, 20.095], [-4.764, -7.587, 23.39], [-2.713, -1.12, 22.534], [-11.47, -9.57, 23.29], [-6.706, -5.374, 22.875], [-8.983, -3.384, 23.409], [-9.218, -11.601, 22.533], [-9.264, -7.587, 23.39], [-7.214, -1.12, 22.534], [-6.97, -9.57, 23.29], [-2.205, -5.374, 22.875], [-4.482, -3.384, 23.41], [-4.718, -11.601, 22.533]]}}, {"contact_face": "(101)", "contact_strains_percent": [1.1, -4.6], "area_angstrom2": 113.9, "formula": "Cd52Se24Sn52Te28", "electron_barrier_eV": 0.12, "hole_barrier_eV": 0.98, "interface_energy_J_per_m2": 0.42, "k_mesh": [4, 2, 1], "largest_force_eV_per_angstrom": 0.108, "relaxation_settled": true, "thickest_mixed_layer_angstrom": 0.0, "contact_atoms": 52, "contact_atoms_over_3.6_angstrom_from_the_semiconductors": 36, "structure_from_the_learned_potential": {"lattice_angstrom": [[-9.002, 0.0, 0.0], [-4.501, -12.648, 0.0], [0.717, 3.04, 43.653]], "species": ["Sn", "Sn", "Sn", "Sn", "Sn", "Sn", "Sn", "Sn", "Sn", "Sn", "Sn", "Sn", "Sn", "Sn", "Sn", "Sn", "Sn", "Sn", "Cd", "Te", "Te", "Te", "Cd", "Cd", "Te", "Cd", "Cd", "Se", "Cd", "Cd", "Se", "Se", "Cd", "Se", "Te", "Te", "Te", "Te", "Cd", "Cd", "Cd", "Cd", "Se", "Cd", "Se", "Cd", "Se", "Cd", "Se", "Cd", "Cd", "Te", "Cd", "Te", "Cd", "Te", "Cd", "Te", "Se", "Cd", "Se", "Cd", "Se", "Cd", "Se", "Cd", "Cd", "Te", "Cd", "Te", "Cd", "Te", "Cd", "Te", "Se", "Cd", "Se", "Cd", "Se", "Cd", "Se", "Cd", "Cd", "Te", "Cd", "Te", "Cd", "Te", "Cd", "Te", "Se", "Cd", "Se", "Cd", "Se", "Cd", "Se", "Cd", "Cd", "Cd", "Cd", "Te", "Cd", "Te", "Te", "Te", "Se", "Cd", "Se", "Se", "Se", "Cd", "Cd", "Cd", "Cd", "Te", "Cd", "Cd", "Te", "Cd", "Te", "Te", "Sn", "Sn", "Sn", "Sn", "Sn", "Sn", "Sn", "Sn", "Sn", "Sn", "Sn", "Sn", "Sn", "Sn", "Sn", "Sn", "Sn", "Sn", "Sn", "Sn", "Sn", "Sn", "Sn", "Sn", "Sn", "Sn", "Sn", "Sn", "Sn", "Sn", "Sn", "Sn", "Sn", "Sn"], "cartesian_positions_angstrom": [[-3.016, -7.176, -19.902], [-2.001, -2.962, -19.662], [-6.694, -5.124, -19.902], [-8.501, -8.712, -19.773], [-4.978, -11.599, -19.96], [-5.04, -0.146, -18.039], [-12.489, -12.957, -17.857], [-6.793, -6.227, -17.239], [-8.762, -10.047, -17.256], [-2.509, -6.495, -17.177], [-2.266, -3.575, -16.699], [-4.465, -1.949, -15.875], [-5.952, -10.428, -16.402], [-11.868, -10.208, -16.534], [-9.096, -7.462, -16.004], [-6.752, -3.672, -15.876], [-4.766, -7.712, -15.831], [-9.042, -1.978, -15.739], [-4.466, -0.232, -13.64], [-2.262, -4.615, -13.607], [-6.703, -11.087, -13.635], [-11.286, -11.12, -13.74], [-9.102, -6.427, -13.358], [-9.012, -0.286, -13.452], [-6.759, -4.778, -13.247], [-4.42, -6.429, -13.351], [-6.725, -9.364, -11.355], [-4.481, -1.481, -11.228], [-11.261, -9.462, -11.396], [-2.278, -3.032, -11.291], [-9.023, -7.972, -11.209], [-4.461, -7.947, -11.172], [-6.726, -2.904, -11.129], [-9.023, -1.559, -11.117], [-6.751, -11.018, -9.052], [-11.246, -11.057, -9.062], [-2.249, -4.739, -9.039], [-6.74, -4.766, -9.002], [-4.481, -0.072, -8.944], [-9.01, -6.444, -8.978], [-4.476, -6.447, -8.931], [-0.012, -0.056, -8.906], [-9.009, -7.916, -6.743], [-11.245, -9.408, -6.769], [-4.497, -7.937, -6.722], [-6.762, -9.389, -6.752], [-4.499, -1.591, -6.747], [-6.75, -3.071, -6.749], [-9.005, -1.596, -6.73], [-2.251, -3.078, -6.759], [-9.002, -6.435, -4.5], [-11.252, -11.068, -4.5], [-4.501, -6.435, -4.5], [-6.751, -11.068, -4.5], [-4.501, -0.111, -4.5], [-6.751, -4.744, -4.5], [-9.002, -0.111, -4.5], [-2.25, -4.744, -4.5], [-9.002, -7.905, -2.25], [-11.252, -9.375, -2.25], [-4.501, -7.905, -2.25], [-6.751, -9.375, -2.25], [-4.501, -1.581, -2.25], [-6.751, -3.051, -2.25], [-9.002, -1.581, -2.25], [-2.25, -3.051, -2.25], [-9.002, -6.435, 0.0], [-11.252, -11.068, 0.0], [-4.501, -6.435, 0.0], [-6.751, -11.068, 0.0], [-4.501, -0.111, 0.0], [-6.751, -4.744, 0.0], [-9.002, -0.111, 0.0], [-2.25, -4.744, 0.0], [-9.002, -7.905, 2.25], [-11.252, -9.375, 2.25], [-4.501, -7.905, 2.25], [-6.751, -9.375, 2.25], [-4.501, -1.581, 2.25], [-6.751, -3.051, 2.25], [-9.002, -1.581, 2.25], [-2.25, -3.051, 2.25], [-9.002, -6.435, 4.5], [-11.252, -11.068, 4.5], [-4.501, -6.435, 4.5], [-6.751, -11.068, 4.5], [-4.501, -0.111, 4.5], [-6.751, -4.744, 4.5], [-9.002, -0.111, 4.5], [-2.25, -4.744, 4.5], [-8.999, -7.933, 6.721], [-11.271, -9.37, 6.738], [-4.517, -7.901, 6.761], [-6.744, -9.412, 6.775], [-4.508, -1.596, 6.733], [-6.753, -3.079, 6.757], [-9.005, -1.601, 6.742], [-2.257, -3.07, 6.745], [-9.005, -6.445, 8.931], [-8.986, -0.092, 8.941], [-4.523, -0.056, 8.906], [-11.268, -11.035, 9.008], [-4.503, -6.447, 9.015], [-6.743, -11.067, 9.065], [-6.757, -4.752, 9.035], [-2.253, -4.743, 9.012], [-9.017, -7.99, 11.125], [-11.271, -9.482, 11.359], [-4.5, -7.945, 11.264], [-8.983, -1.52, 11.235], [-4.547, -1.506, 11.168], [-6.747, -9.399, 11.358], [-6.752, -3.011, 11.251], [-2.275, -2.889, 11.142], [-4.466, -12.649, 13.449], [-6.74, -4.852, 13.446], [-9.028, -6.5, 13.301], [-9.122, -12.742, 13.455], [-11.269, -10.913, 13.76], [-4.453, -6.579, 13.553], [-2.26, -4.717, 13.297], [-6.815, -11.064, 13.699], [-9.844, -7.917, 15.609], [-4.696, -1.824, 15.726], [-9.0, -1.605, 15.957], [-6.92, -3.687, 16.095], [-2.271, -3.398, 15.846], [-3.807, -7.598, 16.133], [-6.597, -11.464, 16.704], [-7.775, -6.358, 17.411], [-11.274, -12.166, 16.999], [-9.217, -10.068, 17.382], [-1.823, -5.735, 17.52], [-4.212, -9.971, 17.735], [-6.796, -8.939, 18.942], [-4.879, -5.339, 17.95], [-3.758, -0.806, 18.28], [-9.251, -2.025, 18.889], [-2.979, -3.083, 19.983], [-8.364, -4.726, 19.911], [-5.041, -6.756, 20.594], [-10.097, -8.867, 19.954], [-7.314, -11.392, 20.709], [-6.476, -0.805, 19.648], [-3.885, -9.607, 20.769], [-10.184, -11.41, 21.511], [-0.076, 0.113, 21.143], [-5.842, -3.429, 20.92], [-2.075, -5.936, 20.505], [-7.891, -7.666, 21.648], [-3.264, -1.613, 22.564], [-8.612, -3.167, 22.619], [-4.898, -5.686, 23.378], [-10.576, -7.001, 23.35], [-6.912, -9.904, 23.395], [-11.762, -12.138, 23.847]]}, "structure_relaxed_in_r2scan": {"lattice_angstrom": [[-9.002, 0.0, 0.0], [-4.501, -12.648, 0.0], [0.725, 2.941, 43.724]], "species": ["Sn", "Sn", "Sn", "Sn", "Sn", "Sn", "Sn", "Sn", "Sn", "Sn", "Sn", "Sn", "Sn", "Sn", "Sn", "Sn", "Sn", "Sn", "Cd", "Te", "Te", "Te", "Cd", "Cd", "Te", "Cd", "Cd", "Se", "Cd", "Cd", "Se", "Se", "Cd", "Se", "Te", "Te", "Te", "Te", "Cd", "Cd", "Cd", "Cd", "Se", "Cd", "Se", "Cd", "Se", "Cd", "Se", "Cd", "Cd", "Te", "Cd", "Te", "Cd", "Te", "Cd", "Te", "Se", "Cd", "Se", "Cd", "Se", "Cd", "Se", "Cd", "Cd", "Te", "Cd", "Te", "Cd", "Te", "Cd", "Te", "Se", "Cd", "Se", "Cd", "Se", "Cd", "Se", "Cd", "Cd", "Te", "Cd", "Te", "Cd", "Te", "Cd", "Te", "Se", "Cd", "Se", "Cd", "Se", "Cd", "Se", "Cd", "Cd", "Cd", "Cd", "Te", "Cd", "Te", "Te", "Te", "Se", "Cd", "Se", "Se", "Se", "Cd", "Cd", "Cd", "Cd", "Te", "Cd", "Cd", "Te", "Cd", "Te", "Te", "Sn", "Sn", "Sn", "Sn", "Sn", "Sn", "Sn", "Sn", "Sn", "Sn", "Sn", "Sn", "Sn", "Sn", "Sn", "Sn", "Sn", "Sn", "Sn", "Sn", "Sn", "Sn", "Sn", "Sn", "Sn", "Sn", "Sn", "Sn", "Sn", "Sn", "Sn", "Sn", "Sn", "Sn"], "cartesian_positions_angstrom": [[-3.015, -7.316, -19.966], [-1.902, -2.946, -19.653], [-6.515, -5.051, -19.91], [-8.495, -8.506, -19.79], [-5.143, -11.702, -19.925], [-5.111, -0.212, -18.054], [-12.598, -12.916, -17.768], [-6.742, -6.204, -17.278], [-8.922, -10.045, -17.264], [-2.485, -6.468, -17.257], [-2.255, -3.574, -16.685], [-4.459, -1.955, -15.866], [-5.945, -10.358, -16.463], [-11.843, -10.227, -16.422], [-9.067, -7.384, -16.066], [-6.733, -3.672, -15.89], [-4.716, -7.684, -15.843], [-9.044, -2.034, -15.689], [-4.449, -0.258, -13.627], [-2.264, -4.651, -13.595], [-6.709, -11.084, -13.673], [-11.29, -11.166, -13.658], [-9.085, -6.449, -13.37], [-9.052, -0.308, -13.439], [-6.75, -4.784, -13.255], [-4.432, -6.459, -13.328], [-6.723, -9.375, -11.376], [-4.475, -1.495, -11.218], [-11.257, -9.449, -11.362], [-2.283, -3.052, -11.292], [-9.014, -7.981, -11.21], [-4.468, -7.963, -11.145], [-6.73, -2.901, -11.154], [-9.037, -1.577, -11.103], [-6.755, -11.022, -9.057], [-11.247, -11.068, -9.039], [-2.25, -4.752, -9.028], [-6.742, -4.759, -9.005], [-4.48, -0.083, -8.944], [-9.003, -6.448, -8.989], [-4.488, -6.449, -8.928], [-0.019, -0.065, -8.906], [-9.003, -7.91, -6.74], [-11.241, -9.39, -6.773], [-4.497, -7.935, -6.712], [-6.76, -9.381, -6.766], [-4.496, -1.593, -6.738], [-6.749, -3.062, -6.759], [-9.002, -1.597, -6.72], [-2.249, -3.069, -6.768], [-9.002, -6.435, -4.5], [-11.252, -11.068, -4.5], [-4.501, -6.435, -4.5], [-6.751, -11.068, -4.5], [-4.501, -0.111, -4.5], [-6.751, -4.744, -4.5], [-9.002, -0.111, -4.5], [-2.25, -4.744, -4.5], [-9.002, -7.905, -2.25], [-11.252, -9.375, -2.25], [-4.501, -7.905, -2.25], [-6.751, -9.375, -2.25], [-4.501, -1.581, -2.25], [-6.751, -3.051, -2.25], [-9.002, -1.581, -2.25], [-2.25, -3.051, -2.25], [-9.002, -6.435, 0.0], [-11.252, -11.068, 0.0], [-4.501, -6.435, 0.0], [-6.751, -11.068, 0.0], [-4.501, -0.111, 0.0], [-6.751, -4.744, 0.0], [-9.002, -0.111, 0.0], [-2.25, -4.744, 0.0], [-9.002, -7.905, 2.25], [-11.252, -9.375, 2.25], [-4.501, -7.905, 2.25], [-6.751, -9.375, 2.25], [-4.501, -1.581, 2.25], [-6.751, -3.051, 2.25], [-9.002, -1.581, 2.25], [-2.25, -3.051, 2.25], [-9.002, -6.435, 4.5], [-11.252, -11.068, 4.5], [-4.501, -6.435, 4.5], [-6.751, -11.068, 4.5], [-4.501, -0.111, 4.5], [-6.751, -4.744, 4.5], [-9.002, -0.111, 4.5], [-2.25, -4.744, 4.5], [-9.0, -7.927, 6.717], [-11.27, -9.361, 6.743], [-4.513, -7.898, 6.753], [-6.744, -9.393, 6.77], [-4.507, -1.593, 6.726], [-6.751, -3.066, 6.759], [-9.005, -1.604, 6.728], [-2.26, -3.06, 6.748], [-9.018, -6.436, 8.928], [-8.992, -0.099, 8.929], [-4.526, -0.058, 8.909], [-11.274, -11.038, 9.002], [-4.505, -6.443, 9.01], [-6.746, -11.065, 9.042], [-6.761, -4.756, 9.018], [-2.262, -4.736, 9.008], [-9.041, -7.981, 11.111], [-11.284, -9.476, 11.354], [-4.497, -7.932, 11.254], [-8.984, -1.545, 11.192], [-4.559, -1.51, 11.156], [-6.756, -9.36, 11.309], [-6.751, -3.026, 11.248], [-2.29, -2.877, 11.142], [-4.489, -12.615, 13.345], [-6.74, -4.858, 13.438], [-9.048, -6.502, 13.298], [-9.113, -12.749, 13.447], [-11.275, -10.935, 13.746], [-4.426, -6.586, 13.565], [-2.259, -4.687, 13.308], [-6.832, -11.027, 13.629], [-9.806, -7.924, 15.623], [-4.733, -1.868, 15.702], [-9.077, -1.487, 15.914], [-7.014, -3.635, 16.052], [-2.274, -3.354, 15.838], [-3.811, -7.59, 16.156], [-6.461, -11.54, 16.625], [-7.698, -6.289, 17.383], [-11.315, -12.137, 17.018], [-9.145, -10.107, 17.374], [-1.735, -5.713, 17.464], [-4.206, -9.934, 17.773], [-6.772, -8.936, 18.937], [-4.732, -5.307, 17.974], [-3.836, -0.712, 18.242], [-9.214, -2.046, 18.863], [-3.072, -3.008, 19.905], [-8.375, -4.801, 19.992], [-5.128, -6.751, 20.631], [-10.163, -8.855, 19.926], [-7.364, -11.391, 20.621], [-6.488, -0.912, 19.635], [-3.909, -9.568, 20.859], [-10.291, -11.446, 21.483], [-0.094, 0.103, 21.159], [-5.844, -3.468, 21.053], [-2.128, -5.827, 20.42], [-8.057, -7.708, 21.706], [-3.068, -1.755, 22.582], [-8.542, -2.94, 22.699], [-4.883, -5.848, 23.457], [-10.323, -7.192, 23.834], [-7.014, -10.029, 23.415], [-11.6, -12.176, 23.968]]}}, {"contact_face": "(100)", "contact_strains_percent": [2.0, -0.7], "area_angstrom2": 113.9, "formula": "Cd52Se24Sn59Te28", "electron_barrier_eV": 0.13, "hole_barrier_eV": 0.97, "interface_energy_J_per_m2": 0.48, "k_mesh": [4, 2, 1], "largest_force_eV_per_angstrom": 0.08, "relaxation_settled": true, "thickest_mixed_layer_angstrom": 0.0, "contact_atoms": 59, "contact_atoms_over_3.6_angstrom_from_the_semiconductors": 43, "structure_from_the_learned_potential": {"lattice_angstrom": [[0.0, 6.324, 0.0], [-18.003, 0.0, 0.0], [6.001, -0.375, 44.598]], "species": ["Sn", "Sn", "Sn", "Sn", "Sn", "Sn", "Sn", "Sn", "Sn", "Sn", "Sn", "Sn", "Sn", "Sn", "Sn", "Sn", "Sn", "Sn", "Sn", "Sn", "Sn", "Sn", "Sn", "Te", "Te", "Cd", "Cd", "Te", "Cd", "Cd", "Te", "Cd", "Cd", "Cd", "Cd", "Se", "Se", "Se", "Se", "Te", "Te", "Te", "Te", "Cd", "Cd", "Cd", "Cd", "Se", "Cd", "Se", "Cd", "Se", "Cd", "Se", "Cd", "Cd", "Te", "Cd", "Te", "Cd", "Te", "Cd", "Te", "Se", "Cd", "Se", "Cd", "Se", "Cd", "Se", "Cd", "Cd", "Te", "Cd", "Te", "Cd", "Te", "Cd", "Te", "Se", "Cd", "Se", "Cd", "Se", "Cd", "Se", "Cd", "Cd", "Te", "Cd", "Te", "Cd", "Te", "Cd", "Te", "Se", "Cd", "Se", "Cd", "Se", "Cd", "Se", "Cd", "Cd", "Cd", "Cd", "Cd", "Te", "Te", "Te", "Te", "Cd", "Cd", "Se", "Se", "Se", "Se", "Cd", "Cd", "Te", "Te", "Cd", "Cd", "Cd", "Cd", "Te", "Te", "Sn", "Sn", "Sn", "Sn", "Sn", "Sn", "Sn", "Sn", "Sn", "Sn", "Sn", "Sn", "Sn", "Sn", "Sn", "Sn", "Sn", "Sn", "Sn", "Sn", "Sn", "Sn", "Sn", "Sn", "Sn", "Sn", "Sn", "Sn", "Sn", "Sn", "Sn", "Sn", "Sn", "Sn", "Sn", "Sn"], "cartesian_positions_angstrom": [[-0.741, 0.484, -19.677], [-9.274, 1.029, -19.653], [-12.972, 6.536, -19.761], [-3.925, 3.786, -19.093], [-9.845, 3.918, -19.181], [-12.833, 3.535, -19.37], [-0.964, 3.579, -19.738], [-15.97, 3.402, -19.744], [-4.197, 0.567, -19.383], [-6.865, 3.6, -19.814], [-15.842, 0.392, -19.286], [-11.189, 6.613, -17.377], [-6.908, 6.599, -18.076], [-2.126, 6.337, -17.17], [-15.785, 4.756, -17.099], [-14.144, 2.152, -16.985], [-6.72, 2.764, -16.443], [-11.236, 2.856, -15.914], [-2.072, 2.548, -15.831], [-13.195, 5.096, -15.778], [-8.903, 4.722, -16.276], [-4.276, 4.35, -16.074], [-0.207, 4.714, -15.612], [-15.777, 1.776, -13.748], [-6.72, 1.532, -13.735], [-8.982, 6.088, -13.7], [-4.509, 6.017, -13.704], [-11.214, 1.542, -13.357], [-13.658, 6.333, -13.24], [-17.84, 6.246, -13.254], [-2.27, 1.445, -13.23], [-15.745, 3.174, -11.324], [-6.742, 3.208, -11.404], [-11.209, 3.388, -11.198], [-2.271, 3.392, -11.154], [-13.524, 4.735, -11.137], [-8.938, 4.771, -11.335], [-17.957, 4.718, -11.087], [-4.55, 4.76, -11.3], [-15.736, 1.587, -9.0], [-11.227, 1.58, -9.028], [-6.752, 1.61, -9.085], [-2.261, 1.572, -8.994], [-13.496, 6.232, -8.906], [-17.983, 6.241, -8.884], [-8.969, 6.211, -9.03], [-4.526, 6.219, -9.014], [-13.48, 4.714, -6.72], [-15.746, 3.269, -6.74], [-8.988, 4.75, -6.777], [-11.216, 3.248, -6.753], [-4.522, 4.748, -6.769], [-6.754, 3.245, -6.768], [-0.012, 4.711, -6.709], [-2.285, 3.261, -6.74], [-13.502, 6.213, -4.5], [-15.753, 1.58, -4.5], [-9.002, 6.213, -4.5], [-11.252, 1.58, -4.5], [-4.501, 6.213, -4.5], [-6.751, 1.58, -4.5], [0.0, 6.213, -4.5], [-2.25, 1.58, -4.5], [-13.502, 4.744, -2.25], [-15.753, 3.273, -2.25], [-9.002, 4.744, -2.25], [-11.252, 3.273, -2.25], [-4.501, 4.744, -2.25], [-6.751, 3.273, -2.25], [0.0, 4.744, -2.25], [-2.25, 3.273, -2.25], [-13.502, 6.213, 0.0], [-15.753, 1.58, 0.0], [-9.002, 6.213, 0.0], [-11.252, 1.58, 0.0], [-4.501, 6.213, 0.0], [-6.751, 1.58, 0.0], [0.0, 6.213, 0.0], [-2.25, 1.58, 0.0], [-13.502, 4.744, 2.25], [-15.753, 3.273, 2.25], [-9.002, 4.744, 2.25], [-11.252, 3.273, 2.25], [-4.501, 4.744, 2.25], [-6.751, 3.273, 2.25], [0.0, 4.744, 2.25], [-2.25, 3.273, 2.25], [-13.502, 6.213, 4.5], [-15.753, 1.58, 4.5], [-9.002, 6.213, 4.5], [-11.252, 1.58, 4.5], [-4.501, 6.213, 4.5], [-6.751, 1.58, 4.5], [0.0, 6.213, 4.5], [-2.25, 1.58, 4.5], [-13.52, 4.729, 6.738], [-15.763, 3.242, 6.762], [-8.993, 4.732, 6.741], [-11.255, 3.282, 6.733], [-4.516, 4.736, 6.751], [-6.751, 3.238, 6.766], [-0.003, 4.731, 6.743], [-2.262, 3.27, 6.745], [-17.991, 6.23, 8.958], [-8.977, 6.232, 8.956], [-4.528, 6.21, 8.987], [-13.535, 6.22, 8.958], [-2.264, 1.557, 8.985], [-11.26, 1.549, 8.952], [-15.76, 1.611, 9.06], [-6.747, 1.615, 9.073], [-2.249, 3.254, 11.211], [-11.266, 3.265, 11.158], [-0.018, 4.736, 11.201], [-13.511, 4.744, 11.207], [-4.484, 4.75, 11.254], [-9.024, 4.743, 11.198], [-15.765, 3.309, 11.34], [-6.753, 3.334, 11.346], [-6.782, 1.386, 13.436], [-15.807, 1.395, 13.457], [-4.326, 6.205, 13.502], [-13.36, 6.23, 13.422], [-9.233, 6.192, 13.428], [-0.204, 6.137, 13.458], [-2.223, 1.801, 13.6], [-11.283, 1.824, 13.536], [-3.921, 5.128, 16.208], [-9.772, 5.161, 16.114], [-0.776, 5.129, 16.144], [-12.942, 5.133, 16.116], [-6.872, 1.877, 16.299], [-15.878, 1.863, 16.346], [-3.889, 2.0, 16.745], [-12.857, 2.064, 16.584], [-0.925, 2.141, 16.581], [-9.878, 2.101, 16.64], [-15.856, 5.044, 16.829], [-6.852, 5.035, 16.794], [-9.863, -0.044, 19.029], [-3.844, 0.062, 19.188], [-12.898, -0.079, 18.964], [-0.825, -0.062, 18.982], [-6.86, 3.321, 19.32], [-15.877, 3.418, 19.388], [-15.87, 0.304, 19.576], [-6.866, 0.281, 19.448], [-3.864, 3.396, 19.408], [-9.854, 3.259, 19.477], [-12.882, 3.172, 19.428], [-0.863, 3.176, 19.674], [-0.867, 1.598, 22.273], [-12.875, 1.752, 22.147], [-6.829, 1.801, 22.513], [-0.885, 4.944, 22.246], [-12.884, 4.961, 22.231], [-6.84, 4.884, 21.977], [-15.88, 4.72, 22.187], [-9.842, 4.967, 22.407], [-3.864, 4.866, 22.654], [-15.861, 1.588, 22.473], [-9.821, 1.658, 21.986], [-3.889, 1.666, 21.98]]}, "structure_relaxed_in_r2scan": {"lattice_angstrom": [[0.0, 6.324, 0.0], [-18.003, 0.0, 0.0], [6.132, -0.669, 44.612]], "species": ["Sn", "Sn", "Sn", "Sn", "Sn", "Sn", "Sn", "Sn", "Sn", "Sn", "Sn", "Sn", "Sn", "Sn", "Sn", "Sn", "Sn", "Sn", "Sn", "Sn", "Sn", "Sn", "Sn", "Te", "Te", "Cd", "Cd", "Te", "Cd", "Cd", "Te", "Cd", "Cd", "Cd", "Cd", "Se", "Se", "Se", "Se", "Te", "Te", "Te", "Te", "Cd", "Cd", "Cd", "Cd", "Se", "Cd", "Se", "Cd", "Se", "Cd", "Se", "Cd", "Cd", "Te", "Cd", "Te", "Cd", "Te", "Cd", "Te", "Se", "Cd", "Se", "Cd", "Se", "Cd", "Se", "Cd", "Cd", "Te", "Cd", "Te", "Cd", "Te", "Cd", "Te", "Se", "Cd", "Se", "Cd", "Se", "Cd", "Se", "Cd", "Cd", "Te", "Cd", "Te", "Cd", "Te", "Cd", "Te", "Se", "Cd", "Se", "Cd", "Se", "Cd", "Se", "Cd", "Cd", "Cd", "Cd", "Cd", "Te", "Te", "Te", "Te", "Cd", "Cd", "Se", "Se", "Se", "Se", "Cd", "Cd", "Te", "Te", "Cd", "Cd", "Cd", "Cd", "Te", "Te", "Sn", "Sn", "Sn", "Sn", "Sn", "Sn", "Sn", "Sn", "Sn", "Sn", "Sn", "Sn", "Sn", "Sn", "Sn", "Sn", "Sn", "Sn", "Sn", "Sn", "Sn", "Sn", "Sn", "Sn", "Sn", "Sn", "Sn", "Sn", "Sn", "Sn", "Sn", "Sn", "Sn", "Sn", "Sn", "Sn"], "cartesian_positions_angstrom": [[-0.953, 0.594, -19.644], [-9.682, 0.996, -19.666], [-12.934, 6.694, -19.77], [-3.999, 4.0, -19.203], [-9.738, 4.129, -19.188], [-12.707, 3.651, -19.486], [-1.035, 3.683, -19.771], [-16.056, 3.436, -19.732], [-4.051, 0.769, -19.6], [-6.901, 3.475, -19.911], [-15.933, 0.422, -19.359], [-11.133, 6.484, -17.194], [-6.857, 6.982, -18.514], [-1.999, 6.16, -17.041], [-15.77, 4.787, -17.118], [-13.957, 2.202, -17.126], [-6.724, 2.774, -16.412], [-11.224, 2.741, -15.751], [-2.079, 2.484, -15.873], [-13.214, 5.015, -15.743], [-9.02, 4.549, -16.1], [-4.245, 4.351, -16.129], [-0.123, 4.561, -15.528], [-15.774, 1.77, -13.745], [-6.702, 1.495, -13.74], [-8.933, 5.996, -13.634], [-4.493, 5.957, -13.731], [-11.192, 1.448, -13.22], [-13.677, 6.315, -13.222], [-17.799, 6.2, -13.233], [-2.255, 1.38, -13.239], [-15.752, 3.148, -11.32], [-6.725, 3.172, -11.401], [-11.205, 3.401, -11.164], [-2.261, 3.36, -11.202], [-13.53, 4.705, -11.119], [-8.912, 4.732, -11.249], [-17.957, 4.684, -11.054], [-4.543, 4.723, -11.305], [-15.741, 1.568, -8.984], [-11.23, 1.568, -8.998], [-6.733, 1.583, -9.07], [-2.263, 1.565, -9.0], [-13.498, 6.215, -8.91], [-17.995, 6.225, -8.88], [-8.967, 6.208, -8.996], [-4.509, 6.184, -9.035], [-13.48, 4.713, -6.709], [-15.745, 3.274, -6.751], [-8.98, 4.739, -6.752], [-11.219, 3.261, -6.75], [-4.512, 4.747, -6.763], [-6.741, 3.25, -6.78], [-0.012, 4.705, -6.695], [-2.281, 3.259, -6.755], [-13.502, 6.213, -4.5], [-15.753, 1.58, -4.5], [-9.002, 6.213, -4.5], [-11.252, 1.58, -4.5], [-4.501, 6.213, -4.5], [-6.751, 1.58, -4.5], [0.0, 6.213, -4.5], [-2.25, 1.58, -4.5], [-13.502, 4.744, -2.25], [-15.753, 3.273, -2.25], [-9.002, 4.744, -2.25], [-11.252, 3.273, -2.25], [-4.501, 4.744, -2.25], [-6.751, 3.273, -2.25], [0.0, 4.744, -2.25], [-2.25, 3.273, -2.25], [-13.502, 6.213, 0.0], [-15.753, 1.58, 0.0], [-9.002, 6.213, 0.0], [-11.252, 1.58, 0.0], [-4.501, 6.213, 0.0], [-6.751, 1.58, 0.0], [0.0, 6.213, 0.0], [-2.25, 1.58, 0.0], [-13.502, 4.744, 2.25], [-15.753, 3.273, 2.25], [-9.002, 4.744, 2.25], [-11.252, 3.273, 2.25], [-4.501, 4.744, 2.25], [-6.751, 3.273, 2.25], [0.0, 4.744, 2.25], [-2.25, 3.273, 2.25], [-13.502, 6.213, 4.5], [-15.753, 1.58, 4.5], [-9.002, 6.213, 4.5], [-11.252, 1.58, 4.5], [-4.501, 6.213, 4.5], [-6.751, 1.58, 4.5], [0.0, 6.213, 4.5], [-2.25, 1.58, 4.5], [-13.512, 4.75, 6.746], [-15.757, 3.271, 6.756], [-8.989, 4.756, 6.751], [-11.249, 3.303, 6.731], [-4.51, 4.756, 6.757], [-6.749, 3.267, 6.76], [-0.0, 4.748, 6.744], [-2.26, 3.286, 6.749], [-17.981, 6.254, 8.966], [-8.966, 6.255, 8.983], [-4.534, 6.233, 9.003], [-13.535, 6.235, 8.982], [-2.262, 1.577, 8.987], [-11.257, 1.568, 8.942], [-15.751, 1.639, 9.053], [-6.744, 1.654, 9.07], [-2.264, 3.336, 11.171], [-11.271, 3.321, 11.117], [-0.004, 4.763, 11.193], [-13.502, 4.798, 11.244], [-4.491, 4.81, 11.279], [-9.026, 4.786, 11.226], [-15.745, 3.349, 11.326], [-6.756, 3.38, 11.343], [-6.766, 1.425, 13.423], [-15.791, 1.446, 13.451], [-4.304, 6.235, 13.582], [-13.346, 6.275, 13.501], [-9.23, 6.259, 13.464], [-0.174, 6.171, 13.455], [-2.188, 1.846, 13.539], [-11.276, 1.879, 13.491], [-3.9, 5.129, 16.253], [-9.818, 5.138, 16.221], [-0.793, 5.166, 16.158], [-12.933, 5.121, 16.197], [-6.905, 1.792, 16.314], [-15.909, 1.806, 16.357], [-3.944, 2.096, 16.744], [-12.903, 2.039, 16.59], [-0.945, 2.104, 16.452], [-9.896, 2.079, 16.603], [-15.855, 4.994, 16.772], [-6.858, 4.992, 16.728], [-9.88, 0.03, 19.075], [-3.852, 0.005, 19.131], [-12.907, -0.135, 19.038], [-0.839, -0.112, 19.006], [-6.864, 3.283, 19.286], [-15.864, 3.351, 19.354], [-15.877, 0.196, 19.499], [-6.866, 0.201, 19.36], [-3.884, 3.289, 19.458], [-9.875, 3.285, 19.397], [-12.892, 3.121, 19.413], [-0.881, 3.143, 19.488], [-0.866, 1.528, 22.022], [-12.874, 1.729, 22.078], [-6.805, 1.69, 22.438], [-0.893, 4.804, 22.149], [-12.875, 4.957, 22.27], [-6.848, 4.855, 21.968], [-15.885, 4.728, 22.213], [-9.826, 4.892, 22.468], [-3.86, 4.693, 22.493], [-15.878, 1.619, 22.367], [-9.807, 1.634, 21.959], [-3.858, 1.548, 21.99]]}}, {"contact_face": "(211)", "contact_strains_percent": [4.4, 0.3], "area_angstrom2": 113.9, "formula": "Cd52Se24Sn57Te28", "electron_barrier_eV": 0.09, "hole_barrier_eV": 1.0, "interface_energy_J_per_m2": 0.43, "k_mesh": [4, 2, 1], "largest_force_eV_per_angstrom": 0.062, "relaxation_settled": true, "thickest_mixed_layer_angstrom": 0.0, "contact_atoms": 57, "contact_atoms_over_3.6_angstrom_from_the_semiconductors": 44, "structure_from_the_learned_potential": {"lattice_angstrom": [[-9.002, 0.0, 0.0], [-4.501, -12.648, 0.0], [-5.307, -5.833, 44.319]], "species": ["Sn", "Sn", "Sn", "Sn", "Sn", "Sn", "Sn", "Sn", "Sn", "Sn", "Sn", "Sn", "Sn", "Sn", "Sn", "Sn", "Sn", "Te", "Cd", "Te", "Cd", "Te", "Cd", "Te", "Cd", "Cd", "Cd", "Se", "Cd", "Se", "Cd", "Se", "Se", "Te", "Te", "Te", "Te", "Cd", "Cd", "Cd", "Cd", "Se", "Cd", "Se", "Cd", "Se", "Cd", "Se", "Cd", "Cd", "Te", "Cd", "Te", "Cd", "Te", "Cd", "Te", "Se", "Cd", "Se", "Cd", "Se", "Cd", "Se", "Cd", "Cd", "Te", "Cd", "Te", "Cd", "Te", "Cd", "Te", "Se", "Cd", "Se", "Cd", "Se", "Cd", "Se", "Cd", "Cd", "Te", "Cd", "Te", "Cd", "Te", "Cd", "Te", "Se", "Cd", "Se", "Cd", "Se", "Cd", "Se", "Cd", "Cd", "Cd", "Cd", "Cd", "Te", "Te", "Te", "Te", "Se", "Se", "Se", "Se", "Cd", "Cd", "Cd", "Cd", "Cd", "Cd", "Cd", "Te", "Cd", "Te", "Te", "Te", "Sn", "Sn", "Sn", "Sn", "Sn", "Sn", "Sn", "Sn", "Sn", "Sn", "Sn", "Sn", "Sn", "Sn", "Sn", "Sn", "Sn", "Sn", "Sn", "Sn", "Sn", "Sn", "Sn", "Sn", "Sn", "Sn", "Sn", "Sn", "Sn", "Sn", "Sn", "Sn", "Sn", "Sn", "Sn", "Sn", "Sn", "Sn", "Sn", "Sn"], "cartesian_positions_angstrom": [[-8.829, -8.924, -18.783], [-6.435, -2.65, -18.726], [-3.057, -5.705, -18.899], [-5.057, -12.212, -18.394], [-4.748, -9.21, -18.395], [-8.263, -5.943, -17.949], [-10.84, -12.191, -17.733], [-3.266, -2.867, -17.641], [-9.403, -3.331, -17.241], [-7.846, -12.486, -17.168], [-5.414, -5.558, -16.943], [-11.298, -9.822, -15.982], [-8.299, -1.033, -15.932], [-6.979, -10.034, -15.74], [-9.042, -8.046, -15.85], [-4.719, -8.25, -15.634], [-5.646, -2.472, -15.562], [-2.284, -4.524, -13.911], [-4.647, -0.514, -13.587], [-6.722, -4.61, -13.637], [-9.104, -6.242, -13.555], [-11.156, -11.065, -13.377], [-8.971, -0.102, -13.338], [-6.921, -11.322, -13.206], [-4.407, -6.278, -13.371], [-2.259, -3.177, -11.442], [-6.802, -9.282, -11.197], [-8.989, -7.744, -11.289], [-11.198, -9.241, -11.198], [-4.508, -7.868, -11.229], [-6.767, -3.114, -11.23], [-9.019, -1.649, -11.191], [-4.506, -1.684, -11.176], [-2.256, -4.722, -9.068], [-11.238, -11.062, -9.047], [-6.753, -11.046, -9.0], [-6.75, -4.765, -8.973], [-9.003, -0.104, -8.984], [-4.484, -0.123, -8.989], [-4.483, -6.42, -8.94], [-9.021, -6.4, -8.933], [-9.016, -7.921, -6.744], [-11.255, -9.412, -6.756], [-4.495, -7.924, -6.738], [-6.756, -9.376, -6.729], [-4.498, -1.585, -6.747], [-6.753, -3.047, -6.738], [-9.009, -1.583, -6.752], [-2.253, -3.076, -6.766], [-9.002, -6.435, -4.5], [-11.252, -11.068, -4.5], [-4.501, -6.435, -4.5], [-6.751, -11.068, -4.5], [-4.501, -0.111, -4.5], [-6.751, -4.744, -4.5], [-9.002, -0.111, -4.5], [-2.25, -4.744, -4.5], [-9.002, -7.905, -2.25], [-11.252, -9.375, -2.25], [-4.501, -7.905, -2.25], [-6.751, -9.375, -2.25], [-4.501, -1.581, -2.25], [-6.751, -3.051, -2.25], [-9.002, -1.581, -2.25], [-2.25, -3.051, -2.25], [-9.002, -6.435, 0.0], [-11.252, -11.068, 0.0], [-4.501, -6.435, 0.0], [-6.751, -11.068, 0.0], [-4.501, -0.111, 0.0], [-6.751, -4.744, 0.0], [-9.002, -0.111, 0.0], [-2.25, -4.744, 0.0], [-9.002, -7.905, 2.25], [-11.252, -9.375, 2.25], [-4.501, -7.905, 2.25], [-6.751, -9.375, 2.25], [-4.501, -1.581, 2.25], [-6.751, -3.051, 2.25], [-9.002, -1.581, 2.25], [-2.25, -3.051, 2.25], [-9.002, -6.435, 4.5], [-11.252, -11.068, 4.5], [-4.501, -6.435, 4.5], [-6.751, -11.068, 4.5], [-4.501, -0.111, 4.5], [-6.751, -4.744, 4.5], [-9.002, -0.111, 4.5], [-2.25, -4.744, 4.5], [-8.993, -7.934, 6.728], [-11.253, -9.397, 6.756], [-4.499, -7.919, 6.742], [-6.738, -9.408, 6.761], [-4.5, -1.602, 6.722], [-6.746, -3.092, 6.776], [-8.99, -1.594, 6.74], [-2.24, -3.059, 6.748], [-4.458, -6.43, 8.958], [-4.496, -0.083, 8.907], [-9.011, -0.098, 8.952], [-8.97, -6.422, 8.92], [-11.257, -11.059, 9.037], [-2.217, -4.748, 9.004], [-6.718, -4.745, 9.067], [-6.75, -11.036, 9.062], [-9.041, -1.632, 11.167], [-4.426, -7.851, 11.251], [-4.482, -1.627, 11.102], [-9.002, -7.846, 11.206], [-11.206, -9.366, 11.303], [-6.76, -3.018, 11.32], [-6.717, -9.259, 11.274], [-2.276, -3.164, 11.321], [-8.986, -0.077, 13.302], [-4.467, -6.38, 13.503], [-4.123, -0.12, 13.256], [-11.055, -11.251, 13.438], [-9.134, -6.408, 13.457], [-6.809, -4.74, 13.606], [-6.568, -10.838, 13.614], [-2.332, -4.535, 13.78], [-3.03, -1.824, 15.327], [-4.701, -8.213, 15.771], [-9.136, -1.482, 15.845], [-9.46, -7.834, 15.898], [-11.314, -10.09, 16.116], [-7.392, -3.792, 16.345], [-7.024, -11.587, 16.654], [-4.197, -5.643, 17.189], [-7.129, -8.725, 17.339], [-4.878, -2.63, 17.403], [-10.308, -5.653, 17.636], [-13.184, -11.915, 17.736], [-1.234, -2.716, 18.375], [-9.671, -12.15, 18.06], [-7.139, -5.874, 18.496], [-3.816, -8.757, 18.701], [-2.348, 0.051, 19.66], [-10.014, -9.525, 19.688], [-4.447, -6.178, 20.147], [-7.65, -3.181, 19.916], [-9.698, -6.595, 20.361], [-3.82, -3.253, 20.128], [-7.276, -0.227, 20.252], [-6.332, -9.643, 20.178], [-4.535, -0.74, 21.632], [-12.416, -10.192, 21.628], [-6.948, -7.05, 21.668], [-10.158, -3.862, 21.654], [-2.944, -7.309, 22.545], [-6.422, -4.071, 22.537], [-0.806, -0.866, 22.122], [-8.698, -10.409, 22.422], [-7.282, -1.388, 23.794], [-5.834, -10.905, 23.6], [-9.161, -7.767, 23.863], [-3.53, -4.59, 23.754], [-5.55, -7.929, 24.294], [-8.804, -4.797, 24.266], [-3.236, -1.604, 24.254], [-11.139, -11.177, 24.21]]}, "structure_relaxed_in_r2scan": {"lattice_angstrom": [[-9.002, 0.0, 0.0], [-4.501, -12.648, 0.0], [-5.225, -5.597, 44.356]], "species": ["Sn", "Sn", "Sn", "Sn", "Sn", "Sn", "Sn", "Sn", "Sn", "Sn", "Sn", "Sn", "Sn", "Sn", "Sn", "Sn", "Sn", "Te", "Cd", "Te", "Cd", "Te", "Cd", "Te", "Cd", "Cd", "Cd", "Se", "Cd", "Se", "Cd", "Se", "Se", "Te", "Te", "Te", "Te", "Cd", "Cd", "Cd", "Cd", "Se", "Cd", "Se", "Cd", "Se", "Cd", "Se", "Cd", "Cd", "Te", "Cd", "Te", "Cd", "Te", "Cd", "Te", "Se", "Cd", "Se", "Cd", "Se", "Cd", "Se", "Cd", "Cd", "Te", "Cd", "Te", "Cd", "Te", "Cd", "Te", "Se", "Cd", "Se", "Cd", "Se", "Cd", "Se", "Cd", "Cd", "Te", "Cd", "Te", "Cd", "Te", "Cd", "Te", "Se", "Cd", "Se", "Cd", "Se", "Cd", "Se", "Cd", "Cd", "Cd", "Cd", "Cd", "Te", "Te", "Te", "Te", "Se", "Se", "Se", "Se", "Cd", "Cd", "Cd", "Cd", "Cd", "Cd", "Cd", "Te", "Cd", "Te", "Te", "Te", "Sn", "Sn", "Sn", "Sn", "Sn", "Sn", "Sn", "Sn", "Sn", "Sn", "Sn", "Sn", "Sn", "Sn", "Sn", "Sn", "Sn", "Sn", "Sn", "Sn", "Sn", "Sn", "Sn", "Sn", "Sn", "Sn", "Sn", "Sn", "Sn", "Sn", "Sn", "Sn", "Sn", "Sn", "Sn", "Sn", "Sn", "Sn", "Sn", "Sn"], "cartesian_positions_angstrom": [[-8.837, -9.105, -18.862], [-6.541, -2.855, -18.695], [-3.091, -5.838, -18.923], [-5.094, -12.311, -18.425], [-4.759, -9.302, -18.369], [-8.39, -6.103, -17.959], [-10.848, -12.174, -17.68], [-3.294, -3.066, -17.455], [-9.343, -3.394, -17.219], [-7.853, -12.543, -17.092], [-5.541, -5.667, -17.07], [-11.312, -9.778, -15.991], [-8.306, -1.035, -15.947], [-7.025, -9.962, -15.828], [-9.098, -7.982, -15.78], [-4.731, -8.208, -15.607], [-5.533, -2.195, -15.554], [-2.261, -4.494, -13.858], [-4.595, -0.409, -13.487], [-6.681, -4.545, -13.789], [-9.07, -6.211, -13.514], [-11.152, -11.006, -13.371], [-8.939, -0.089, -13.358], [-6.864, -11.254, -13.264], [-4.412, -6.224, -13.341], [-2.244, -3.138, -11.402], [-6.776, -9.266, -11.221], [-8.954, -7.727, -11.257], [-11.18, -9.19, -11.201], [-4.496, -7.838, -11.215], [-6.742, -3.115, -11.328], [-8.991, -1.638, -11.199], [-4.495, -1.668, -11.131], [-2.245, -4.722, -9.043], [-11.243, -11.037, -9.048], [-6.741, -11.042, -9.013], [-6.746, -4.733, -9.011], [-8.994, -0.108, -8.999], [-4.492, -0.096, -8.973], [-4.491, -6.404, -8.933], [-8.999, -6.397, -8.919], [-9.004, -7.922, -6.73], [-11.253, -9.395, -6.761], [-4.494, -7.917, -6.732], [-6.747, -9.376, -6.746], [-4.495, -1.578, -6.737], [-6.747, -3.04, -6.756], [-8.999, -1.574, -6.749], [-2.246, -3.054, -6.769], [-9.002, -6.435, -4.5], [-11.252, -11.068, -4.5], [-4.501, -6.435, -4.5], [-6.751, -11.068, -4.5], [-4.501, -0.111, -4.5], [-6.751, -4.744, -4.5], [-9.002, -0.111, -4.5], [-2.25, -4.744, -4.5], [-9.002, -7.905, -2.25], [-11.252, -9.375, -2.25], [-4.501, -7.905, -2.25], [-6.751, -9.375, -2.25], [-4.501, -1.581, -2.25], [-6.751, -3.051, -2.25], [-9.002, -1.581, -2.25], [-2.25, -3.051, -2.25], [-9.002, -6.435, 0.0], [-11.252, -11.068, 0.0], [-4.501, -6.435, 0.0], [-6.751, -11.068, 0.0], [-4.501, -0.111, 0.0], [-6.751, -4.744, 0.0], [-9.002, -0.111, 0.0], [-2.25, -4.744, 0.0], [-9.002, -7.905, 2.25], [-11.252, -9.375, 2.25], [-4.501, -7.905, 2.25], [-6.751, -9.375, 2.25], [-4.501, -1.581, 2.25], [-6.751, -3.051, 2.25], [-9.002, -1.581, 2.25], [-2.25, -3.051, 2.25], [-9.002, -6.435, 4.5], [-11.252, -11.068, 4.5], [-4.501, -6.435, 4.5], [-6.751, -11.068, 4.5], [-4.501, -0.111, 4.5], [-6.751, -4.744, 4.5], [-9.002, -0.111, 4.5], [-2.25, -4.744, 4.5], [-8.991, -7.932, 6.72], [-11.251, -9.386, 6.76], [-4.498, -7.92, 6.733], [-6.739, -9.396, 6.765], [-4.497, -1.598, 6.718], [-6.741, -3.08, 6.779], [-8.987, -1.597, 6.729], [-2.241, -3.049, 6.754], [-4.462, -6.433, 8.952], [-4.494, -0.09, 8.92], [-9.012, -0.112, 8.95], [-8.972, -6.426, 8.919], [-11.258, -11.07, 9.019], [-2.218, -4.752, 8.997], [-6.719, -4.748, 9.055], [-6.744, -11.044, 9.05], [-9.045, -1.646, 11.153], [-4.417, -7.86, 11.227], [-4.475, -1.651, 11.093], [-9.0, -7.868, 11.178], [-11.204, -9.38, 11.293], [-6.763, -3.022, 11.318], [-6.708, -9.252, 11.251], [-2.272, -3.182, 11.331], [-9.005, -0.061, 13.27], [-4.447, -6.396, 13.486], [-4.112, -0.18, 13.272], [-11.048, -11.285, 13.414], [-9.107, -6.492, 13.47], [-6.803, -4.765, 13.584], [-6.603, -10.844, 13.583], [-2.299, -4.567, 13.781], [-3.05, -1.912, 15.342], [-4.689, -8.249, 15.714], [-9.176, -1.494, 15.811], [-9.463, -7.871, 15.913], [-11.354, -10.124, 16.095], [-7.432, -3.815, 16.312], [-7.018, -11.631, 16.624], [-4.198, -5.693, 17.22], [-7.084, -8.755, 17.284], [-4.968, -2.568, 17.426], [-10.284, -5.677, 17.651], [-13.2, -11.968, 17.759], [-1.318, -2.697, 18.383], [-9.648, -12.156, 18.015], [-7.121, -5.877, 18.479], [-3.781, -8.7, 18.685], [-2.343, 0.107, 19.687], [-10.023, -9.544, 19.756], [-4.454, -6.155, 20.228], [-7.784, -3.221, 19.952], [-9.698, -6.608, 20.405], [-3.856, -3.232, 20.108], [-7.277, -0.279, 20.302], [-6.3, -9.608, 20.104], [-4.55, -0.709, 21.619], [-12.433, -10.165, 21.586], [-6.962, -7.037, 21.616], [-10.168, -3.857, 21.735], [-2.965, -7.303, 22.592], [-6.382, -4.004, 22.556], [-0.784, -0.845, 22.114], [-8.691, -10.333, 22.511], [-7.223, -1.351, 23.823], [-5.824, -10.86, 23.62], [-9.188, -7.768, 24.081], [-3.516, -4.542, 23.79], [-5.582, -7.89, 24.279], [-8.7, -4.813, 24.313], [-3.174, -1.559, 24.252], [-11.131, -11.118, 24.19]]}}], "notes_on_the_results": {"notes": ["at electron barriers under 0.14 eV the Fermi level is inside r²SCAN's own conduction band, whose electrons may hold the barrier up", "in cells 1 and 2 the thin contact has sheared, changed its structure or lost its order, as most atoms in its middle have left its crystal's sites, and the interface energy includes what that gained"]}, "run_times": ["structure search with the learned potential PET-MAD, 8 runs (140 to 172 atoms): 778 to 927 s each on 16 vCPUs (AMD EPYC).", "r²SCAN relaxation in our DFT code, 4 runs (156 to 164 atoms): 322 to 1,197 s each on 60 vCPUs (AMD EPYC, Intel Xeon).", "r²SCAN single point in our DFT code (164 atoms): 534 s on 60 vCPUs (Intel Xeon).", "r²SCAN single point in our DFT code, 3 runs (156 to 163 atoms): 165 to 210 s each on 60 vCPUs (Intel Xeon)."]}